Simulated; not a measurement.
{"material": "amorphous Ta₇₄Hf₂₀Ti₆ oxide", "family": "amorphous high-κ oxides", "design": {"base": "Ta", "second": "Ti", "second_percent": 6, "third": "Hf", "third_percent": 20, "fourth": null, "fourth_percent": 0, "nitrogen": 0}, "nominal_atomic_percent": {"Hf": 5.93, "O": 70.33, "Ta": 21.96, "Ti": 1.78}, "method": "One cell of this glass, which learned potentials quenched from the melt and DFT then relaxed. One cell's values scatter about the glass's. Springs kept the hot anions from pairing. So fast a quench leaves more disorder than a real glass has, and the composition may really crystallise or unmix. VASP then calculated the cells in r²SCAN+rVV10 at one k-point, without spin. A cell counts as relaxed if no force is over 0.15 eV/Å. A learned potential proposes how the ions follow a strain or a field, and directions in which it slides are pinned. That can leave one cell's modulus a fifth too high. The moduli are Voigt's averages, an upper bound. Neighbours are counted within 1.32 times the cation's usual distance to its three nearest anions, and their means are over the cations. The mean bond length averages each kind of bond's median. The formation energy is from the elements' crystals and molecules, whose runs had their own cutoff and k-meshes, with no correction. The electrons' responses are plain r²SCAN's. The spectrum is of independent electrons on a finer mesh, with the empty bands raised by HSE06's shift. Tauc's line is fitted where α is 30,000 to 200,000 per cm, and no gap is given where it ends well below the cells' lowest transitions. The index is at 633 nm, from ε∞ in a finite field, with that spectrum's dispersion.", "check_against_measurements": {"summary": "Against measurements on dense films and bulk glasses of oxides and oxynitrides, this method's mean error, and its root-mean-square error in a change, were: density 1% low and 5% (45 cases); Young's modulus 18% low and 21% (29 cases); index 1% high and 3% (34 cases); dielectric constant κ 3% low and 37% (76 cases); Tauc gap 13% low and 23% (31 cases, and 1 with no value). Over amorphous materials of all sorts, they were 1% high and 2% for 50 bond lengths, and 1% high and 13% for 53 coordination numbers. No formation energy or thermal conductivity was compared.", "properties": {"density": {"bar": "met", "least_change_taken_as_resolved": "12%"}, "Young's modulus": {"bar": "missed, with an error in a change of 21% (23% among films), against a bar of 11% and 64% for predicting no change", "least_change_taken_as_resolved": "26%"}, "refractive index": {"bar": "missed, with an error in a change of 4.1% among films, against a bar of 3.5% and 19% for predicting no change", "least_change_taken_as_resolved": "7%"}, "dielectric constant κ": {"bar": "missed, with an error in a change of 37% (45% among films), against a bar of 15% and 90% for predicting no change", "least_change_taken_as_resolved": "57%"}, "Tauc gap": {"bar": "missed, with an error in a change of 23%, against a bar of 9% and 39% for predicting no change", "least_change_taken_as_resolved": "26%"}, "mean bond length": {"bar": "missed, with an error in a change of 2.7% among films, against a bar of 2% and 22% for predicting no change", "least_change_taken_as_resolved": "4%"}, "mean coordination number": {"bar": "missed, with an error in a change of 13% (15% among films), against a bar of 10% and 69% for predicting no change", "least_change_taken_as_resolved": "17%"}}}, "atoms_in_the_cell": {"Hf": 6, "O": 69, "Ta": 22, "Ti": 1}, "density_g_per_cm3": 7.217, "youngs_modulus_gpa": 85.054, "mean_coordination": 5.724, "mean_bond_length_angstrom": 1.99, "formation_energy_ev_per_atom": -3.129, "static_dielectric_constant": 14.471, "refractive_index": 2.017, "tauc_gap_ev": 4.799, "bulk_modulus_gpa": 61.779, "shear_modulus_gpa": 33.472, "electronic_dielectric_constant": 3.918, "hse06_gap_between_levels_at_gamma_ev": 4.898, "failures": [], "structure_from_the_learned_potential": {"cubic_cell_side_angstrom": 11.412, "positions_angstrom": {"Hf": [[9.313, 5.16, 2.937], [1.685, 6.069, 2.441], [5.644, 5.602, 2.906], [3.982, 10.087, 9.723], [6.976, 5.853, 7.991], [1.277, 2.229, 1.363]], "O": [[1.878, 2.477, 8.556], [10.693, 2.263, 6.018], [5.566, 9.465, 3.607], [2.812, 4.867, 10.541], [6.374, 4.561, 6.518], [9.401, 7.041, 1.157], [5.347, 7.167, 6.962], [0.805, 7.66, 3.621], [8.555, 1.424, 4.772], [2.093, 5.466, 8.225], [3.791, 4.912, 6.582], [0.04, 6.124, 6.176], [10.455, 8.159, 10.408], [8.544, 3.714, 0.455], [11.188, 4.11, 8.167], [8.919, 9.95, 9.091], [7.113, 9.14, 6.085], [1.716, 0.227, 1.49], [3.703, 5.904, 1.906], [1.538, 3.499, 6.005], [0.749, 2.666, 3.308], [1.466, 0.355, 6.064], [7.346, 6.091, 10.86], [5.748, 9.847, 8.717], [7.593, 6.164, 2.375], [9.601, 6.735, 4.155], [5.819, 2.308, 2.193], [0.928, 2.907, 10.898], [5.844, 7.696, 1.679], [7.997, 0.937, 2.199], [4.627, 4.248, 4.031], [10.206, 11.322, 6.957], [11.136, 5.507, 1.971], [3.939, 2.161, 6.496], [8.702, 2.902, 7.354], [10.754, 1.677, 1.234], [9.241, 2.972, 2.792], [2.812, 10.633, 8.091], [5.003, 3.249, 10.775], [1.178, 7.568, 0.92], [3.974, 9.452, 5.788], [3.295, 8.192, 8.61], [5.589, 6.902, 4.385], [2.132, 9.918, 10.737], [2.635, 7.201, 6.383], [10.032, 4.234, 4.728], [3.457, 2.348, 1.002], [4.467, 0.467, 10.416], [2.097, 5.454, 4.265], [5.677, 4.856, 0.953], [0.852, 9.125, 6.249], [7.288, 4.203, 9.177], [1.989, 4.213, 1.577], [6.984, 1.939, 11.234], [10.166, 9.337, 5.006], [7.962, 9.115, 0.298], [6.101, 2.103, 4.993], [4.716, 9.115, 11.303], [7.585, 7.734, 8.383], [7.243, 4.216, 3.582], [2.979, 9.223, 2.106], [7.533, 0.101, 7.323], [8.83, 5.566, 7.132], [5.162, 5.753, 9.131], [10.979, 9.943, 0.741], [9.162, 0.313, 11.062], [5.202, 11.219, 1.482], [10.941, 0.345, 4.131], [0.028, 5.44, 10.449]], "Ta": [[1.46, 9.89, 0.984], [6.858, 3.996, 10.926], [2.136, 1.938, 6.815], [5.062, 3.591, 5.695], [1.858, 5.418, 6.08], [8.834, 1.184, 6.613], [9.996, 4.222, 6.724], [5.158, 1.452, 0.439], [5.57, 8.535, 5.228], [9.462, 9.866, 10.889], [3.721, 4.315, 0.621], [8.938, 1.796, 0.867], [4.802, 9.399, 1.751], [7.178, 2.329, 3.455], [10.572, 2.216, 4.092], [2.589, 9.153, 6.988], [1.192, 4.131, 9.527], [7.511, 7.28, 0.806], [11.021, 6.825, 0.175], [3.906, 6.413, 7.995], [7.386, 9.552, 7.981], [10.974, 7.663, 4.943]], "Ti": [[11.267, 10.757, 5.627]]}}, "structure_relaxed_by_dft": {"cubic_cell_side_angstrom": 11.259, "positions_angstrom": {"Hf": [[9.234, 5.043, 3.077], [1.725, 6.051, 2.406], [5.783, 5.629, 2.833], [3.826, 9.916, 9.677], [6.84, 5.763, 7.978], [1.379, 2.204, 1.405]], "O": [[1.729, 2.368, 8.265], [11.052, 1.55, 5.69], [5.472, 9.34, 3.653], [2.833, 4.707, 10.378], [6.146, 4.492, 6.513], [9.226, 7.558, 0.726], [5.225, 7.107, 6.87], [0.712, 7.605, 3.545], [8.551, 1.368, 4.675], [2.0, 5.436, 8.167], [3.629, 4.918, 6.471], [11.176, 6.115, 6.172], [10.64, 8.179, 10.07], [8.619, 3.477, 0.168], [10.886, 4.108, 8.307], [8.817, 9.871, 9.091], [7.079, 9.17, 6.078], [1.802, 0.24, 1.591], [3.742, 5.883, 1.92], [0.988, 3.685, 6.14], [0.953, 2.615, 3.385], [1.651, 11.156, 5.953], [7.401, 5.931, 10.347], [5.626, 9.725, 8.737], [7.789, 5.963, 1.976], [9.35, 6.581, 4.291], [5.86, 2.492, 2.124], [0.904, 2.738, 10.772], [5.882, 7.565, 1.752], [7.849, 0.873, 2.228], [4.628, 4.316, 3.906], [9.878, 10.949, 6.85], [10.828, 5.669, 1.891], [3.374, 2.295, 5.905], [8.989, 2.782, 7.151], [10.667, 1.622, 1.599], [9.041, 2.946, 2.67], [2.658, 10.614, 8.152], [4.999, 3.174, 10.685], [1.326, 7.46, 0.863], [3.967, 9.377, 5.851], [3.156, 8.209, 8.49], [5.907, 6.835, 4.363], [2.019, 9.789, 10.729], [2.47, 7.261, 6.318], [9.997, 3.885, 4.717], [3.48, 2.376, 1.125], [4.314, 0.477, 10.351], [2.025, 5.335, 4.197], [5.732, 4.983, 0.78], [0.582, 8.949, 6.17], [7.11, 3.912, 8.91], [1.935, 4.25, 1.518], [6.936, 1.754, 11.079], [9.877, 9.315, 4.737], [7.487, 8.997, 11.244], [6.022, 2.111, 4.975], [4.556, 8.871, 11.243], [7.461, 7.672, 8.265], [7.253, 4.29, 3.671], [2.958, 9.028, 2.272], [7.246, 0.261, 7.367], [8.654, 5.504, 7.035], [5.014, 5.769, 9.068], [10.819, 9.626, 0.995], [9.261, 0.128, 11.099], [5.165, 11.067, 1.564], [10.936, 0.096, 3.715], [0.161, 5.381, 10.403]], "Ta": [[1.439, 9.734, 1.165], [6.877, 3.866, 10.694], [1.664, 1.878, 6.492], [4.863, 3.582, 5.56], [1.78, 5.465, 6.013], [8.655, 1.064, 6.541], [10.009, 4.363, 6.649], [5.121, 1.391, 0.475], [5.576, 8.424, 5.294], [9.352, 9.455, 10.871], [3.765, 4.302, 0.632], [8.838, 1.637, 0.866], [4.764, 9.235, 1.824], [7.136, 2.363, 3.456], [10.527, 1.951, 3.729], [2.395, 9.324, 6.836], [1.178, 3.99, 9.408], [7.328, 7.141, 0.52], [10.972, 6.834, 0.136], [3.742, 6.449, 7.941], [7.284, 9.51, 8.014], [10.737, 7.696, 4.891]], "Ti": [[11.07, 10.681, 5.441]]}}, "run_times": ["melt and quench on the learned potential PET-MAD-S 1.6 (with VASP's single points, to correct its pressure), 6 runs (98 to 101 atoms): 6,433 to 8,288 s each on 4 vCPUs (AMD EPYC).", "r²SCAN+rVV10 relaxation in VASP, 6 runs (98 to 101 atoms): 455 to 1,977 s each on 16 vCPUs (AMD EPYC, Intel Xeon).", "r²SCAN response to a field in VASP, 4 runs (98 to 101 atoms): 1,579 to 2,398 s each on 16 vCPUs (AMD EPYC, Intel Xeon).", "r²SCAN+rVV10 force constants in VASP, 4 runs (98 to 101 atoms): 584 to 995 s each on 16 vCPUs (AMD EPYC, Intel Xeon).", "r²SCAN+rVV10 elastic constants in VASP, 6 runs (98 to 101 atoms): 808 to 2,617 s each on 16 vCPUs (AMD EPYC, Intel Xeon).", "HSE06 levels in VASP, 4 runs (98 to 101 atoms): 253 to 405 s each on 16 vCPUs (AMD EPYC).", "r²SCAN optical spectrum in VASP, 4 runs (98 to 101 atoms): 510 to 1,078 s each on 16 vCPUs (AMD EPYC, Intel Xeon)."]}